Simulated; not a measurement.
{"material": "amorphous Si₄₅Zn₂₉Ti₁₆Al₁₀ oxide", "family": "silicate glasses and oxynitrides", "design": {"base": "Si", "second": "Al", "second_percent": 10, "third": "Ti", "third_percent": 16, "fourth": "Zn", "fourth_percent": 29, "nitrogen": 0}, "nominal_atomic_percent": {"Al": 3.76, "O": 62.41, "Si": 16.92, "Ti": 6.02, "Zn": 10.9}, "method": "The learned potential PET-MAD-S 1.6 cooled 6 melts of about 101 atoms (starting temperature 3800 to 4100 K) at 84 to 90 K/ps, with its pressure corrected to DFT's, to 45% of their starting temperature, and then to 300 K in a few ps. r²SCAN+rVV10 then relaxed each glass's atoms and volume at 0 K. Springs kept the hot anions from pairing. So fast a quench leaves more disorder than a real glass has, and the composition may really crystallise or unmix. VASP then calculated the cells in r²SCAN+rVV10 at one k-point, without spin. A cell counts as relaxed if no force is over 0.15 eV/Å. A learned potential proposes how the ions follow a strain or a field, and directions in which it slides are pinned. That can leave one cell's modulus a fifth too high. The moduli are Voigt's averages, an upper bound. Neighbours are counted within 1.32 times the cation's usual distance to its three nearest anions, and their means are over the cations. The mean bond length averages each kind of bond's median. The formation energy is from the elements' crystals and molecules, whose runs had their own cutoff and k-meshes, with no correction. The electrons' responses are plain r²SCAN's. The spectrum is of independent electrons on a finer mesh, with the empty bands raised by HSE06's shift. Tauc's line is fitted where α is 30,000 to 200,000 per cm, and no gap is given where it ends well below the cells' lowest transitions. The index is at 633 nm, from ε∞ in a finite field, with that spectrum's dispersion.", "check_against_measurements": {"summary": "Against measurements on dense films and bulk glasses of oxides and oxynitrides, this method's mean error, and its root-mean-square error in a change, were: density 1% low and 5% (45 cases); Young's modulus 18% low and 21% (29 cases); index 1% high and 3% (34 cases); dielectric constant κ 3% low and 37% (76 cases); Tauc gap 13% low and 23% (31 cases, and 1 with no value). Over amorphous materials of all sorts, they were 1% high and 2% for 50 bond lengths, and 1% high and 13% for 53 coordination numbers. No formation energy or thermal conductivity was compared.", "properties": {"density": {"bar": "met", "least_change_taken_as_resolved": "12%"}, "Young's modulus": {"bar": "missed, with an error in a change of 21% (23% among films), against a bar of 11% and 64% for predicting no change", "least_change_taken_as_resolved": "26%"}, "refractive index": {"bar": "missed, with an error in a change of 4.1% among films, against a bar of 3.5% and 19% for predicting no change", "least_change_taken_as_resolved": "7%"}, "dielectric constant κ": {"bar": "missed, with an error in a change of 37% (45% among films), against a bar of 15% and 90% for predicting no change", "least_change_taken_as_resolved": "57%"}, "Tauc gap": {"bar": "missed, with an error in a change of 23%, against a bar of 9% and 39% for predicting no change", "least_change_taken_as_resolved": "26%"}, "mean bond length": {"bar": "missed, with an error in a change of 2.7% among films, against a bar of 2% and 22% for predicting no change", "least_change_taken_as_resolved": "4%"}, "mean coordination number": {"bar": "missed, with an error in a change of 13% (15% among films), against a bar of 10% and 69% for predicting no change", "least_change_taken_as_resolved": "17%"}}}, "density_g_per_cm3": {"mean": 3.298, "standard_error": 0.056, "cells": 6}, "youngs_modulus_gpa": {"mean": 81.914, "standard_error": 3.859, "cells": 5}, "refractive_index": {"mean": 1.731, "standard_error": 0.018, "cells": 4}, "static_dielectric_constant": {"mean": 8.343, "standard_error": 0.576, "cells": 4}, "tauc_gap_ev": {"mean": 4.671, "standard_error": 0.059, "cells": 4}, "mean_coordination": {"mean": 4.276, "standard_error": 0.048, "cells": 6}, "mean_bond_length_angstrom": {"mean": 1.797, "standard_error": 0.005, "cells": 6}, "formation_energy_ev_per_atom": {"mean": -2.734, "standard_error": 0.004, "cells": 6}, "reuss_lower_bound_on_youngs_modulus_gpa": 74.276, "neighbours": {"Al": {"O": {"number": 4.375, "median_distance_angstrom": 1.781}}, "O": {"Al": {"number": 0.278, "median_distance_angstrom": 1.781}, "Si": {"number": 1.082, "median_distance_angstrom": 1.626}, "Ti": {"number": 0.476, "median_distance_angstrom": 1.886}, "Zn": {"number": 0.743, "median_distance_angstrom": 1.994}}, "Si": {"O": {"number": 4.01, "median_distance_angstrom": 1.626}}, "Ti": {"O": {"number": 5.0, "median_distance_angstrom": 1.886}}, "Zn": {"O": {"number": 4.258, "median_distance_angstrom": 1.994}}}, "spectrum": {"note": "Near and below the gap it includes the defect states that so fast a quench leaves.", "photon_energy_ev": [3.7, 4.2, 4.7, 5.2, 5.7, 6.2, 6.7, 7.2, 7.7], "epsilon_2": [0.0, 0.0, 0.025, 0.232, 0.87, 1.437, 1.62, 1.617, 1.744]}, "notes_on_the_results": {"remarks": ["Cell 5 gave no elastic constants. They came out unstable, which this method's noise can cause.", "HSE06's highest filled and lowest empty levels at Γ, which may be a defect's, lie 4.69, 4.84, 4.75, 4.37 eV apart in the cells. It puts the six levels on each side of the gap 1.36 eV further apart, on average, than r²SCAN does.", "Tauc's line is fitted to the cells' mean r²SCAN spectrum of independent electrons, raised by that much, where α is 30,000 to 200,000 cm⁻¹. α first reaches 10,000 cm⁻¹ at 5.05 eV and 100,000 cm⁻¹ at 5.60 eV.", "The cells' own indices are 1.725, 1.755, 1.682, 1.762, and those cells' mean density is 3.318 g/cm³."]}, "run_times": ["melt and quench on the learned potential PET-MAD-S 1.6 (with VASP's single points, to correct its pressure), 6 runs (101 atoms): 6,538 to 7,785 s each on 4 vCPUs (AMD EPYC).", "r²SCAN+rVV10 relaxation in VASP, 6 runs (101 atoms): 734 to 1,823 s each on 16 vCPUs (AMD EPYC, Intel Xeon).", "r²SCAN response to a field in VASP, 4 runs (101 atoms): 1,402 to 2,472 s each on 16 vCPUs (AMD EPYC, Intel Xeon).", "r²SCAN+rVV10 force constants in VASP, 4 runs (101 atoms): 1,120 to 1,859 s each on 16 vCPUs (AMD EPYC, Intel Xeon).", "r²SCAN+rVV10 elastic constants in VASP, 5 runs (101 atoms): 2,259 to 2,854 s each on 16 vCPUs (AMD EPYC, Intel Xeon).", "HSE06 levels in VASP, 4 runs (101 atoms): 220 to 248 s each on 16 vCPUs (AMD EPYC).", "r²SCAN optical spectrum in VASP, 4 runs (101 atoms): 673 to 906 s each on 16 vCPUs (AMD EPYC, Intel Xeon).", "r²SCAN response to a field in VASP (again, by damped steps, as the Born charges had missed their sum rule), 2 runs (101 atoms): 2,201 to 3,002 s each on 16 vCPUs (AMD EPYC).", "r²SCAN+rVV10 elastic constants in VASP, with no result: 2,367 s on 16 vCPUs (AMD EPYC)."]}